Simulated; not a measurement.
{"formula": "Ca2NiSi", "space_group": "Amm2", "property": "electric field gradients and quadrupole couplings", "method": {"name": "r²SCAN", "program": "our DFT code", "known_error": "In our tests on 74 crystals, 83 quadrupole couplings of various elements lay typically 10% from the measured ones, and within 25% four times in five, though small ones can be far off."}, "notes": ["The gradients are for atoms at rest. Vzz is the tensor's principal value of largest size. A coupling is the size of eQVzz/h, for the isotope's tabulated quadrupole moment Q (Stone, IAEA, INDC(NDS)-0833, 2021). A site's number counts its element's sites in the structure's order.", "The gradient at Ni is less sure than the known error says. In our repeats of gradients over 0.3 × 10²¹ V/m² that passed our other checks, our DFT code's and VASP's sizes differed by over a quarter at 17 of 48 sites of Ni and 12 of 44 of Ir, against 4% of all others."], "caution": "Some of these results are doubtful; see the notes after them.", "values": {"sites": {"Ca1": {"Vzz_1e21_V_per_m2": 1.59, "asymmetry": 0.73, "Vzz_axis": "along a", "isotope": "43Ca", "quadrupole_coupling_size_MHz": 1.57, "highest_NQR_line_MHz": 0.317}, "Ca2": {"Vzz_1e21_V_per_m2": 1.96, "asymmetry": 0.51, "Vzz_axis": "along a", "isotope": "43Ca", "quadrupole_coupling_size_MHz": 1.94, "highest_NQR_line_MHz": 0.404}, "Ni": {"Vzz_1e21_V_per_m2": -6.01, "asymmetry": 0.31, "isotope": "61Ni", "quadrupole_coupling_size_MHz": 23.5, "highest_NQR_line_MHz": 12.0}, "Si": {"Vzz_1e21_V_per_m2": -4.64, "asymmetry": 0.06}}}, "structure": {"cell": {"a": 4.261, "b": 4.597, "c": 9.598}, "sites": [["Ca", "2a", 0, 0, 0], ["Ca", "2b", 0.5, 0, 0.2984], ["Ni", "2a", 0, 0, 0.6811], ["Si", "2b", 0.5, 0, 0.6151]], "relaxed_in": "r²SCAN", "starting_structure": "a calculated one from the Alexandria database"}, "ground_state": {"method": "r²SCAN", "program": "our DFT code", "energy_above_hull_meV_per_atom": 73, "magnetic_order": "none"}, "notes_on_the_results": {"notes": ["At Ni and Si, a coarser mesh of k-points may change the gradient by up to a quarter, or by 0.04 × 10²¹ V/m² where it is small.", "The remaining notes are on the crystal's structure and ground state.", "Another structure of this formula, one from Alexandria in space group R3m, lies 54 meV per atom below the crystal."]}, "run_times": {"this_property": ["Our DFT code, r²SCAN single point with electric field gradients, 2 runs (4 atoms): 18 s (4,320 k-points) and 34 s (10,368 k-points) on 16 vCPUs (AMD EPYC)."]}}